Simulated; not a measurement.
{"formula": "BaCrO3", "space_group": "C222_1", "property": "electric field gradients and quadrupole couplings", "method": {"name": "r²SCAN+U (U = 1 eV on Cr)", "program": "dft", "known_error": "In our tests on 74 crystals, none a known magnet or with a U, 83 quadrupole couplings lay typically 10% from the measured ones, but small ones can be far off, and in four salts with nearly degenerate d orbitals Fe's Mössbauer splittings were mostly 1.6 to 3 times too large."}, "notes": ["The gradients are for atoms at rest. Vzz is the tensor's principal value of largest size. A coupling is the size of eQVzz/h, for the isotope's tabulated quadrupole moment Q (Stone, IAEA, INDC(NDS)-0833, 2021). A site's number counts its element's sites in the structure's order.", "The gradients are those of the magnetic state, whose order, uneven filling of the orbitals or slight distortion can give a site a gradient or an asymmetry that the structure's symmetry forbids. Where it makes a site's atoms differ, the largest is given. An NQR line leaves out the hyperfine field of that order, which would split it.", "The remaining notes are on the crystal's structure and ground state.", "r²SCAN+U can choose the wrong magnetic order, or give one to a crystal that really has none.", "With a U, an order of the d orbitals can distort a crystal far more than it really does."], "caution": "Some of these results are doubtful; see the notes after them.", "structure": {"cell": {"a": 5.64, "b": 9.814, "c": 32.244}, "sites": [["Ba", "4b", 0, 0.1727, 0.25], ["Ba", "8c", 0.0089, 0.1634, 0.6784], ["Ba", "8c", 0.0176, 0.4998, 0.6058], ["Ba", "8c", 0.0217, 0.1666, 0.5399], ["Cr", "4a", 0.4832, 0, 0], ["Cr", "8c", 0.0041, 0.4976, 0.71], ["Cr", "8c", 0.0109, 0.1666, 0.3541], ["Cr", "8c", 0.0147, 0.1677, 0.4345], ["O", "4b", 0, 0.65, 0.25], ["O", "8c", 0.01, 0.3413, 0.3209], ["O", "8c", 0.0192, 0.0207, 0.3944], ["O", "8c", 0.0265, 0.3293, 0.4654], ["O", "8c", 0.2029, 0.2413, 0.1066], ["O", "8c", 0.2118, 0.4196, 0.9666], ["O", "8c", 0.2224, 0.0822, 0.0342], ["O", "8c", 0.2218, 0.433, 0.2506], ["O", "8c", 0.234, 0.2392, 0.3937], ["O", "8c", 0.2355, 0.0898, 0.1772], ["O", "8c", 0.238, 0.411, 0.8219]], "relaxed_in": "r²SCAN+U (U = 1 eV on Cr)", "starting_structure": "a calculated one from the Materials Project"}, "values": {"sites": {"Ba1": {"Vzz_1e21_V_per_m2": 2.54, "asymmetry": 0.71, "isotope": "137Ba", "quadrupole_coupling_size_MHz": 14.5, "highest_NQR_line_MHz": 7.83}, "Ba2": {"Vzz_1e21_V_per_m2": 7.98, "asymmetry": 0.28, "isotope": "137Ba", "quadrupole_coupling_size_MHz": 45.5, "highest_NQR_line_MHz": 23.1}, "Ba3": {"Vzz_1e21_V_per_m2": 2.33, "asymmetry": 0.89, "isotope": "137Ba", "quadrupole_coupling_size_MHz": 13.3, "highest_NQR_line_MHz": 7.47}, "Ba4": {"Vzz_1e21_V_per_m2": 3.24, "asymmetry": 0.41, "isotope": "137Ba", "quadrupole_coupling_size_MHz": 18.5, "highest_NQR_line_MHz": 9.5}, "Cr1": {"Vzz_1e21_V_per_m2": -5.1, "asymmetry": 0.15, "isotope": "53Cr", "quadrupole_coupling_size_MHz": 18.5, "highest_NQR_line_MHz": 9.29}, "Cr2": {"Vzz_1e21_V_per_m2": -5.61, "asymmetry": 0.5, "isotope": "53Cr", "quadrupole_coupling_size_MHz": 20.4, "highest_NQR_line_MHz": 10.6}, "Cr3": {"Vzz_1e21_V_per_m2": -5.86, "asymmetry": 0.43, "isotope": "53Cr", "quadrupole_coupling_size_MHz": 21.3, "highest_NQR_line_MHz": 11.0}, "Cr4": {"Vzz_1e21_V_per_m2": -4.89, "asymmetry": 0.42, "isotope": "53Cr", "quadrupole_coupling_size_MHz": 17.7, "highest_NQR_line_MHz": 9.12}, "O1": {"Vzz_1e21_V_per_m2": -5.7, "asymmetry": 0.1, "Vzz_axis": "along a", "isotope": "17O", "quadrupole_coupling_size_MHz": 3.53, "highest_NQR_line_MHz": 1.06}, "O2": {"Vzz_1e21_V_per_m2": 5.82, "asymmetry": 0.74, "Vzz_axis": "towards a neighbouring Cr", "isotope": "17O", "quadrupole_coupling_size_MHz": 3.6, "highest_NQR_line_MHz": 0.994}, "O3": {"Vzz_1e21_V_per_m2": -6.22, "asymmetry": 0.07, "Vzz_axis": "at 85° to its shortest bond (to Cr)", "isotope": "17O", "quadrupole_coupling_size_MHz": 3.85, "highest_NQR_line_MHz": 1.15}, "O4": {"Vzz_1e21_V_per_m2": 6.81, "asymmetry": 0.69, "Vzz_axis": "towards a neighbouring Cr", "isotope": "17O", "quadrupole_coupling_size_MHz": 4.21, "highest_NQR_line_MHz": 1.17}, "O5": {"Vzz_1e21_V_per_m2": -6.29, "asymmetry": 0.17, "Vzz_axis": "at 85° to its shortest bond (to Cr)", "isotope": "17O", "quadrupole_coupling_size_MHz": 3.89, "highest_NQR_line_MHz": 1.16}, "O6": {"Vzz_1e21_V_per_m2": 7.29, "asymmetry": 0.73, "Vzz_axis": "towards a neighbouring Cr", "isotope": "17O", "quadrupole_coupling_size_MHz": 4.51, "highest_NQR_line_MHz": 1.25}, "O7": {"Vzz_1e21_V_per_m2": 5.47, "asymmetry": 0.52, "Vzz_axis": "towards a neighbouring Cr", "isotope": "17O", "quadrupole_coupling_size_MHz": 3.39, "highest_NQR_line_MHz": 0.97}, "O8": {"Vzz_1e21_V_per_m2": -5.9, "asymmetry": 0.04, "Vzz_axis": "at 86° to its shortest bond (to Cr)", "isotope": "17O", "quadrupole_coupling_size_MHz": 3.65, "highest_NQR_line_MHz": 1.09}, "O9": {"Vzz_1e21_V_per_m2": -5.59, "asymmetry": 0.15, "Vzz_axis": "at 90° to its shortest bond (to Cr)", "isotope": "17O", "quadrupole_coupling_size_MHz": 3.46, "highest_NQR_line_MHz": 1.03}, "O10": {"Vzz_1e21_V_per_m2": -5.85, "asymmetry": 0.98, "isotope": "17O", "quadrupole_coupling_size_MHz": 3.62, "highest_NQR_line_MHz": 0.961}, "O11": {"Vzz_1e21_V_per_m2": 4.36, "asymmetry": 0.35, "Vzz_axis": "towards a neighbouring Cr", "isotope": "17O", "quadrupole_coupling_size_MHz": 2.7, "highest_NQR_line_MHz": 0.792}}}, "ground_state": {"method": "r²SCAN+U", "program": "dft", "energy_above_hull_meV_per_atom": 58, "magnetic_order": "antiferromagnetic"}, "notes_on_the_results": {"notes": ["By Löwdin's projections, O4's p orbital along the axis of Vzz holds 1.55 electrons, and the two across it 1.69 each on average; O5's p orbital along the axis of Vzz holds 1.72 electrons, and the two across it 1.58 each on average; O6's p orbital along the axis of Vzz holds 1.54 electrons, and the two across it 1.69 each on average. These counts move charge from anions to cations, so they compare only between sites with like neighbours, and to about 0.03 electron. In our tests an imbalance of under 0.2 electron followed the gradient poorly.", "Where the asymmetry is near 1, Vzz's sign and axis say little.", "The remaining notes are on the crystal's structure and ground state.", "The crystal's relaxation began in space group P6_3/mmc with 70 atoms in the primitive cell, and didn't keep that symmetry.", "The electrons with a U may settle in several states, and this is the lowest that a search found in this cell.", "In our tests on oxides of tetravalent or pentavalent Cr, so narrow a gap in r²SCAN with a U was typically a quarter of HSE06's. So it may be several times too narrow, though the only one that we could set against measurement was too wide."]}, "run_times": {"this_property": ["r²SCAN+U single point with electric field gradients (140 atoms, 24 k-points, spin-polarised): 16 min on 32 vCPUs (AMD EPYC).", "r²SCAN+U single point (140 atoms, 24 k-points, spin-polarised): 21 min on 32 vCPUs (AMD EPYC).", "Together these used 20 vCPU-hours."]}}